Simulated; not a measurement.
{"formula": "Cs2Li2SiO4", "space_group": "P-1", "property": "elastic stiffness", "method": {"name": "r²SCAN, from the stresses under strains of about 1% with the atoms relaxed, at 0 K", "program": "dft", "known_error": "In our tests of r²SCAN on semiconductors and insulators without moments, the bulk modulus was typically 6% from the measured one (167 crystals), and the shear modulus 4%, mostly too high (57)."}, "notes": ["The constants are the independent ones, in Voigt's notation, with x along a and y in the plane of a and b.", "The first three moduli are a polycrystal's, as Hill's means of Reuss's and Voigt's bounds, and they give the sound speeds and the Debye temperature. The hydrostatic bulk modulus is a single crystal's, in the limit of zero pressure. The minimum conductivity is Cahill's estimate of what vibrations alone would carry in the same solid fully disordered, at high temperature, and isn't the crystal's.", "An elastically stable crystal can still have unstable vibrations.", "The remaining notes are on the crystal's structure and ground state.", "The gap in r²SCAN is typically 20 to 30% too narrow, by our tests."], "structure": {"cell": {"a": 5.551, "b": 5.749, "c": 9.307, "alpha": 84.06, "beta": 76.61, "gamma": 87.33}, "sites": [["Cs", "2i", 0.0173, 0.152, 0.2862], ["Cs", "2i", 0.2876, 0.7329, 0.0168], ["Li", "2i", 0.1979, 0.5891, 0.421], ["Li", "2i", 0.4346, 0.1866, 0.4396], ["Si", "2i", 0.359, 0.3164, 0.7024], ["O", "2i", 0.149, 0.3589, 0.5994], ["O", "2i", 0.237, 0.2057, 0.8694], ["O", "2i", 0.4241, 0.8595, 0.3896], ["O", "2i", 0.4952, 0.4422, 0.2939]], "relaxed_in": "r²SCAN", "starting_structure": "a calculated one from the Materials Project"}, "values": {"bulk_modulus_GPa": 43.6, "shear_modulus_GPa": 22.3, "young_modulus_GPa": 57.1, "poisson_ratio": 0.28, "elastically_stable": true, "elastic_constants_GPa": {"C11": 102, "C12": 25.8, "C13": 34.8, "C22": 96.8, "C23": 29.4, "C33": 46.8, "C44": 23.3, "C55": 23.3, "C66": 23.4, "C14": -0.8, "C15": 5.0, "C16": -1.8, "C24": -3.3, "C25": -0.5, "C26": -3.8, "C34": 1.8, "C35": 7.3, "C36": -5.2, "C45": -2.5, "C46": -1.0, "C56": -5.2}, "density_g_per_cm3": 4.3, "hydrostatic_bulk_modulus_GPa": 40.0, "bulk_modulus_bounds_GPa": [40.0, 47.3], "shear_modulus_bounds_GPa": [20.2, 24.4], "universal_anisotropy_index": 1.2, "bulk_over_shear_modulus": 1.96, "young_moduli_along_x_y_z_GPa": [75.3, 75.7, 27.9], "linear_compressibilities_along_x_y_z_per_TPa": [3.0, 4.2, 17.8], "longitudinal_sound_speed_km_per_s": 4.13, "transverse_sound_speed_km_per_s": 2.28, "mean_sound_speed_km_per_s": 2.54, "debye_temperature_K": 300, "minimum_lattice_thermal_conductivity_W_per_m_K": 0.76}, "ground_state": {"method": "r²SCAN", "program": "dft", "energy_above_hull_meV_per_atom": 0, "magnetic_order": "none"}, "run_times": {"this_property": ["r²SCAN relaxation in a fixed cell for the elastic constants, 13 runs (18 atoms, 80 k-points): from 13 s (3 steps) to 24 s (5 steps) on 16 vCPUs (AMD EPYC), summing to 3.8 min."]}}